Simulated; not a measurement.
{"formula": "Ta4Nb2C3P3", "space_group": "C2/c", "property": "Bader charges", "method": {"name": "r²SCAN, with Bader's analysis of the density", "program": "our DFT code", "known_error": "In our tests on over 100 crystals, our DFT code's and VASP's mean charges of an element differed by 0.01 e in the median, and by about 0.3 e at most, in perchlorates, where our DFT code's match a calculation with all the electrons."}, "notes": ["A Bader charge is not an oxidation state: in a salt it's usually smaller, and in an alloy it also counts how the atoms share the space.", "Our own script averages the atoms' charges, and gives any maximum of the density on a bond between two like atoms of a non-metal or metalloid to those atoms.", "Electrons between the atoms, as in an electride, count as an atom's unless the density has a maximum there.", "The values leave out spin–orbit coupling."], "structure": {"cell": {"a": 9.901, "b": 5.716, "c": 11.947, "beta": 106.03}, "sites": [["Ta", "8f", 0.1164, 0.0868, 0.0994], ["Ta", "8f", 0.2187, 0.0816, 0.4005], ["Nb", "8f", 0.0483, 0.4186, 0.9006], ["C", "4c", 0.25, 0.25, 0], ["C", "8f", 0.0855, 0.2435, 0.5], ["P", "4e", 0, 0.9166, 0.25], ["P", "8f", 0.1668, 0.4167, 0.2505]], "relaxed_in": "r²SCAN", "starting_structure": "a calculated one from the Open Quantum Materials Database"}, "values": {"mean_charges_e": {"Ta": 1.7, "Nb": 1.51, "C": -1.95, "P": -1.33}, "mean_basin_volumes_Å3": {"Ta": 12.0, "Nb": 12.1, "C": 11.7, "P": 18.4}}, "ground_state": {"method": "r²SCAN", "program": "our DFT code", "energy_above_hull_meV_per_atom": 26, "magnetic_order": "none"}, "run_times": {"this_property": ["Our DFT code, r²SCAN single point with Bader charges (24 atoms, 288 k-points): 45 s on 16 vCPUs (Intel Xeon)."]}}